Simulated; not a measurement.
{"formula": "Sc2MgRuC", "space_group": "P4/mmm", "property": "orbital make-up of the electronic states", "method": {"name": "r²SCAN, with Löwdin's projections of the states", "program": "our DFT code", "known_error": "In our tests on 61 crystals, our DFT code and VASP agreed within 0.05 eV on a centre and 1 point on a share nine times in ten, but another choice of orbitals often changes a share by 10 to 60% of itself, and typically moves a centre by 0.1 eV, or by 0.3 for an early metal's d and 0.7 for a metal's p."}, "notes": ["Our DFT code projects the states on free atoms' orbitals, made orthogonal by Löwdin's method, and our own script averages over energy, so counts and shares are approximate.", "A shell's centre is the mean energy of the middle 80% of its filled states, over all its element's atoms, and its marks are the means around their 10% and 90% points. Its count includes its share of the bonds, so a formally empty shell has one too.", "Energies are from the Fermi level, and states are counted down to −12 eV, or −17 for Sc 3d and C 2p. A shell may have gaps between its marks, so its centre is a mean and needn't be a level. Weight in a distant band can pull a mark far out, and the centre too.", "Densities of states are of both spins, and are converged to about 5%, except beside narrow peaks and in dips. Those at the Fermi level are averaged over about 0.1 eV, so beside a steep edge they take in its tail.", "The rest of the states lies in shells that aren't named, such as most elements' outer s, or in no orbital, as between the atoms. Most metals' empty p shells aren't projected on, so their neighbours' counts and shares take in part of that weight.", "The d shell of Sc is wide enough to take in part of the neighbours' states, so its weight in the filled states and at the Fermi level can be too high."], "values": {"filled_shells": {"Sc 3d": {"electrons_per_atom": 1.9, "centre_eV": -1.99, "lower_mark_eV": -5.4, "upper_mark_eV": -0.5}, "Ru 4d": {"electrons_per_atom": 7.2, "centre_eV": -2.67, "lower_mark_eV": -5.2, "upper_mark_eV": -1.3}, "C 2p": {"electrons_per_atom": 3.4, "centre_eV": -3.95, "lower_mark_eV": -5.7, "upper_mark_eV": -1.5}}, "states_at_the_fermi_level_per_eV_per_atom": 0.33, "mean_states_per_eV_per_atom_in_ranges_from_the_fermi_level": {"−1.5 to 0 eV": 0.5, "−0.3 to 0 eV": 0.23, "0 to 0.3 eV": 0.45, "0 to 1.5 eV": 0.76}, "shares_at_the_fermi_level_percent": {"Sc 3d": 57, "Ru 4d": 17, "C 2p": 4, "the rest": 22}, "states_at_the_fermi_level_per_eV_per_atom_of_its_element": {"Sc 3d": 0.47, "Ru 4d": 0.28, "C 2p": 0.059}}, "structure": {"cell": {"a": 4.621, "c": 3.913}, "sites": [["Sc", "2e", 0, 0.5, 0.5], ["Mg", "1a", 0, 0, 0], ["Ru", "1c", 0.5, 0.5, 0], ["C", "1d", 0.5, 0.5, 0.5]], "relaxed_in": "r²SCAN", "starting_structure": "a calculated one from the Alexandria database"}, "ground_state": {"method": "r²SCAN", "program": "our DFT code", "energy_above_hull_meV_per_atom": 37, "magnetic_order": "none"}, "notes_on_the_results": {"notes": ["Within 1.5 eV of the Fermi level the density of states, per eV and atom and averaged over about 0.1 eV, is highest (1.53) at +1.35 eV. Within 1.5 eV of the Fermi level it is lowest (0.22) at −0.20 eV."]}, "run_times": {"this_property": ["Our DFT code, r²SCAN single point with density of states (5 atoms, 576 k-points, 3,332-point k-mesh for the density of states): 25 s on 4 vCPUs (AMD EPYC)."]}}